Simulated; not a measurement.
{"step": "CHCHC* → CHC* + CH*", "face": "δ-Ni₂Si(100)", "about": "Part of a network of reactions for the thermal atomic layer deposition of Ni2Si on itself. The slab was cut from the crystal at rev-vdW-DF2's lattice (a = 5.016, b = 3.715, c = 7.040 Å), and is 6.9 Å thick, with its lowest 44% of atoms held and Ni outermost. In rev-vdW-DF2 it had the lowest surface energy, by only 1 to 3%, of 57 endings of 9 low-index faces that aren't polar, each in its smallest cell, at chemical potentials midway between those of the film's equilibria with its two neighbouring solids. In rev-vdW-DF2's tests of this slab with Cl, CO and an adatom, a finer k-mesh than the energies' moved an energy of adsorption by up to 0.007 eV (0.5%), a wider cell (where the site was the same) by 0.009 eV (0.7%), and more held layers by 0.07 eV (5.0%), where the percentages are of those energies' mean size. The film is taken to be this form of the crystal, though it may grow in another, or be amorphous.", "method": "Plane-wave PAW DFT in our DFT code. rev-vdW-DF2 made the structures and vibrations, from starts that learned potentials proposed, and r²SCAN+rVV10, optB88-vdW and RPBE are single points on those structures. optB88-vdW is close kin to rev-vdW-DF2, so their agreement shows little, and RPBE has no dispersion, so it binds large fragments too weakly. A star marks what is adsorbed. Each fragment is alone in its cell on a clean face, where a film that grows is crowded and rough. Energies are electronic, with no zero-point energy unless they say so. The slab is Ni48Si24, with its lowest 32 atoms held, in a cell of 1.05 nm² by 22.5 Å, with a dipole correction. Its k-mesh is 2×2 shifted for structures and 3×3 for energies, which are extrapolated from a Gaussian smearing of 0.2 eV. Each energy had a search for lower electronic states. rev-vdW-DF2's also tested for a magnet, and the other methods have spin only where it found one. Wavenumbers are with the slab held still, so by the reduced mass the stretch of a bond to one of its atoms is too low, by up to about half where that atom is much the lighter. Reactants and products are each at their lowest found, and apart, from runs that aren't among those timed here. Atoms count as bonded within 1.22 times the sum of their covalent radii plus 0.1 Å, and hollows of different stacking aren't told apart.", "search": "The learned potential PET-MAD began 18 scans and 40 guesses with the bonds half made, and refined the lowest, which it also tried at 24 other places. Another learned potential climbed from 32 copies of the lowest tops. DFT tried 3 of the lowest paths, and a lower one may exist. Moves between sites and conformers are taken to be faster than the step. One calculator jumped between all these structures, which is the likely cause of any warning on its trajectory's energy.", "known_errors": ["Against 15 barriers of small molecules on Ru, Rh, Ir and NiAl, derived from measurements (three are those of functionals that match molecular beams, one of them RPBE), the mean absolute error was 0.41 eV (46% of the mean size) in rev-vdW-DF2, 0.50 (55%) in r²SCAN+rVV10, 0.35 (39%) in optB88-vdW and 0.16 (18%) in RPBE. On average rev-vdW-DF2 put the 7 from the gas 0.56 eV (77%) too low, the 5 splittings on the surface 0.29 eV (31%) too low and the 3 recombinations 0.28 eV (22%) too high. In rev-vdW-DF2, 29 differences between them of over 0.2 eV (0.87 on average) were 58% off, and 86% had the right sign. So rev-vdW-DF2 missed our pass mark (0.2 eV and 25%, with differences under 50% off and 85% right in sign). RPBE met it. Trends between faces are barely tested. No measured case had a halogen, a precursor or a large ligand, or was on Mo or a silicide.", "A random 162 steps were searched again on PET-MAD alone, about three times as hard and from another seed. In rev-vdW-DF2 its top was over 0.1 eV lower (about 14% of a typical barrier) in 24, and that much higher in 11. Only 10 of the lower ones were converged saddles that lead to the products, and those were at most 0.5 eV lower.", "As a test of the program alone, VASP made r²SCAN+rVV10 single points on the same structures for 1099 steps of smaller fragments without spin. Its barriers differed from our DFT code's by a mean 0.004 eV (0.6% of their mean size), and by at most 0.03."], "outcome": "The top is a saddle that was converged on DFT's forces, with a negative curvature along its mode. DFT relaxations from its two sides gave the structures before and after it. Those could stop at 0.05 eV/Å, so either may be a shelf and no true minimum.", "top_above_the_reactants_eV": {"rev-vdW-DF2": 1.95, "r²SCAN+rVV10": 1.99, "optB88-vdW": 1.92, "RPBE": 2.0, "range": "0.08 eV, 4% of their mean size (0.07 eV without RPBE)"}, "reaction_energy_eV": {"rev-vdW-DF2": 1.14, "r²SCAN+rVV10": 1.21, "optB88-vdW": 1.05, "RPBE": 1.13, "range": "0.16 eV, 14% of their mean size (0.16 eV without RPBE)", "signs": "agree"}, "rates": {"about": "By transition-state theory, at kT/h over the highest in free energy of the top and the two sides, with no tunnelling, diffusion or count of equivalent paths. Where two fragments meet, a constant is per site, and is to be multiplied by both coverages. The adsorbate's atoms vibrate harmonically on a rigid slab, with imaginary modes and those under 50 cm⁻¹ raised to that, which understates the entropy of what is loosely bound.", "°C": [200, 300, 400], "forward": {"rev-vdW-DF2_zero_point_change_to_the_top_eV": -0.12, "rev-vdW-DF2_prefactor_over_the_top_at_300_°C_per_s": "3.1e+13", "log10_rate_constant_per_s": {"rev-vdW-DF2": [-6.1, -2.6, -0.1], "r²SCAN+rVV10": [-6.6, -3.0, -0.5], "optB88-vdW": [-5.8, -2.4, 0.1], "RPBE": [-6.7, -3.0, -0.5], "range": [0.9, 0.6, 0.6], "range_without_RPBE": [0.8, 0.6, 0.6]}}, "backward": {"rev-vdW-DF2_zero_point_change_to_the_top_eV": -0.01, "rev-vdW-DF2_prefactor_over_the_top_at_300_°C_per_s": "4.3e+12", "log10_rate_constant_per_s": {"rev-vdW-DF2": [4.1, 5.6, 6.7], "r²SCAN+rVV10": [4.3, 5.8, 6.8], "optB88-vdW": [3.5, 5.1, 6.2], "RPBE": [3.4, 5.1, 6.2], "range": [0.9, 0.7, 0.6], "range_without_RPBE": [0.8, 0.7, 0.6]}}}, "in_rev-vdW-DF2": {"apart": {"CHCHC*": "C to 3 Ni and 1 Si; C to 1 Ni; C to 1 Ni and 1 Si", "CH*": "C to 3 Ni and 1 Si", "CHC*": "C to 2 Ni; C to 1 Ni"}, "along_the_path": {"before": {"eV_against_the_top_on_the_structures_mesh": -1.94, "parting_C2–C4_Å": 1.42, "bonded": "C to 3 Ni and 1 Si; C to 1 Ni; C to 1 Ni and 1 Si"}, "top": {"eV_against_the_top_on_the_structures_mesh": 0.0, "parting_C2–C4_Å": 2.08, "bonded": "C to 2 Ni; C to 1 Ni; C to 2 Ni and 1 Si"}, "after": {"eV_against_the_top_on_the_structures_mesh": -0.21, "parting_C2–C4_Å": 2.68, "bonded": "C to 2 Ni; C to 1 Ni; C to 2 Ni and 1 Si"}}, "at_the_top": {"bonds_to_the_slab_Å": {"C1–Ni(s)": [1.81, 2.28], "C2–Ni(s)": [1.94], "C4–Si(s)": [1.82], "C4–Ni(s)": [1.87, 2.18]}, "own_bonds_Å": {"C1–C2": 1.31, "C2–H3": 1.09, "C4–H5": 1.09}, "bader_charge_e": -1.37, "bader_charges_e": {"C1": -0.38, "C2": -0.2, "H3": 0.12, "C4": -0.98, "H5": 0.07}, "work_function_eV": {"clean": 4.95, "with_it": 4.71}, "d_band_centre_of_the_bonded_atoms_when_clean_eV": -1.52, "largest_move_of_a_slab_atom_Å": 0.31, "wavenumbers_cm-1": "382i 139 200 311 381 471 553 567 628 740 876 931 1538 3055 3149", "structure_Å": "C1 0.00 0.00 1.03; C2 -0.98 0.61 1.66; H3 -1.30 0.71 2.69; C4 -2.75 1.00 0.66; H5 -3.38 1.16 1.55; Ni(s) -1.14 1.75 0.10; Ni(s) 1.26 -0.88 0.07; Ni(s) -3.26 2.12 -1.14; Si(s) -2.95 -0.21 -0.69"}}, "run_times": ["a search for a fragment's poses with the learned potential PET-MAD (77 atoms): 596 s on 16 vCPUs (AMD EPYC).", "a search for a step's saddles with the learned potential PET-MAD (77 atoms): 1,243 s on 16 vCPUs (AMD EPYC).", "rev-vdW-DF2 search for a saddle and its ends in our DFT code, with the learned potential PET-MAD choosing the steps (77 atoms): 494 s on 16 vCPUs (AMD EPYC).", "rev-vdW-DF2 relaxation of a slab in our DFT code (72 atoms): 23 s on 16 vCPUs (AMD EPYC).", "rev-vdW-DF2 single point on a slab in our DFT code, with a search for lower electronic states, 3 runs (72 to 77 atoms): 21 to 229 s each on 16 vCPUs (AMD EPYC).", "r²SCAN+rVV10 single point on a slab in our DFT code, with a search for lower electronic states, 2 runs (72 to 77 atoms): 89 to 192 s each on 16 vCPUs (AMD EPYC).", "optB88-vdW single point on a slab in our DFT code, with a search for lower electronic states, 2 runs (72 to 77 atoms): 32 to 71 s each on 16 vCPUs (AMD EPYC).", "RPBE single point on a slab in our DFT code, with a search for lower electronic states, 2 runs (72 to 77 atoms): 26 to 34 s each on 16 vCPUs (AMD EPYC).", "searches for saddles and their ends with a learned potential, and not DFT (77 atoms): 23 s on one shared H100.", "rev-vdW-DF2 force constants of an adsorbate by finite differences in our DFT code (77 atoms): 310 s on 16 vCPUs (AMD EPYC)."]}